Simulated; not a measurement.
{"title": "Diffusion of Fe through NbC, by Nb vacancies", "series": ["Fe in conducting carbides, on a metal's site", "Guests in NbC, on the Nb site"], "method": "Plane-wave PAW DFT in our DFT code, in a neutral periodic cell of the ideal crystal, of fixed size, at 0 K, with no zero-point energy or spin–orbit coupling. The learned potential PET-OMat-S 1.0 proposed starting structures, and gives none of the values. r²SCAN relaxed them with quicker settings: a 2×2×2 k-mesh, a smearing of 0.2 eV, coarser grids, larger cores for a host's late metals, and plane waves that fade out around 390 eV. r²SCAN's energies are single points at those structures, on a 5×5×5 mesh (interpolated from a coarser one) with that cutoff at 510 eV and a search for lower electronic and magnetic states, and are extrapolated from a smearing of 0.1 eV to none. PBEsol, RPBE and optB86b-vdW gave single points on the coarse mesh, with spin only where r²SCAN has moments and with those structures stretched to each one's own lattice, and take r²SCAN's correction for the mesh. As a second code, VASP repeated r²SCAN's single points on the coarse mesh, at 600 eV and with its own PAW datasets, and takes the same correction. It's left out where its run seems to have lost the guest's moment, or didn't converge.", "search": "The potential found 26 forms and tried 130 paths between them. r²SCAN then made 28 relaxations, screened the saddles that could matter by single points, and made 17 climbing-image elastic bands, from bent starts. No saddle's vibrations were calculated. The search allows one vacancy, within 5.8 Å of the guest, and at most one host atom on a wrong site, so it leaves out clusters of vacancies. This is diffusion through the perfect lattice, while in a real film grain boundaries are often much faster.", "definitions": "The migration barrier is the highest saddle of the lowest path found on which the guest can travel without end, over the defect's lowest form. The pair has to travel as a whole, so the vacancy must also get round the guest, or leave it and come back. A binding energy is positive where the two attract. The activation energies are the highest saddle over the lone guest on its site, with and without the cost of making the vacancy, and hold at low temperature while few guests are paired. But where a vacancy costs less than the binding energy, most guests on these sites are paired in equilibrium, so the one with equilibrium vacancies counts from the pair, and equals the migration barrier. Clusters aren't allowed for. A guest that prefers another sort of site has to pay that difference too. A removed host atom goes to a reservoir at either of two limits. Each is where the host meets that pure element (body-centred cubic Nb; diamond) or, if that comes first, where the other element's vacancies cost nothing. Each method has its own limits, which are named as in r²SCAN. These are outer bounds, which ignore antisites, the host's other compounds and any that the guest would form. A relaxation volume is by how much the defect would swell a free crystal, and directions are on the conventional cell's three axes.", "known_errors": "Against measurements, the main method's activation energies with equilibrium vacancies, taken at a pure element's chemical potential or midway between the two and not at these records' narrower limits, were 51% off on average (2.25 eV, and at worst 101% too high, for Mo in MoSi₂) for 10 cases in TiC, ZrC, NbC, NiAl, MoSi₂, TiSi₂, CoSi₂ and TiN, and 9 were too high. That misses our mark for the values. The other functionals erred alike. The cell's size and the search's limits explain a part. The rest, which wasn't tested, is probably that real samples are off stoichiometry, and diffuse by clusters of defects or along boundaries. So diffusion in a real film may be many decades faster. The barrier wasn't checked apart from the other terms. In tests, a final mesh 1.6 times as dense moved 9 barriers by 0.01 eV on average (0.4% of their size, and 0.03 eV at most), and 21 vacancies' formation energies by 0.03 eV on average (1.4% of their size, and 0.13 eV at most). Cells of twice the size moved 14 barriers by 0.09 eV on average (3.0% of their size, and 0.39 eV at most), and 12 vacancies' formation energies by 0.07 eV on average (2.3% of their size, and 0.29 eV at most). VASP in our DFT code's place moved 7 barriers by 0.01 eV on average (0.3% of their size, and 0.02 eV at most), and 4 vacancies' formation energies by 0.01 eV on average (0.3% of their size, and 0.02 eV at most). The search can miss a lower path or form. Of 53 routes that a test searched again, twice as hard and with other potentials, 4 ended with a saddle or a resting form over 0.1 eV lower, and 2 with one that much higher, by up to 23% of the barrier. Binding energies are less sure in proportion. The denser mesh moved 7 of them by 0.03 eV on average (9% of their size, and 0.06 eV at most), and the larger cells moved 10 by 0.04 eV (10%, and 0.14 eV at most).", "doubts": ["Some of these results are doubtful; see the notes after them."], "host": {"name": "NbC", "structure": "rock salt", "space_group": "Fm-3m (225)", "r²SCAN lattice constants, Å": [4.482, 4.482, 4.482], "r²SCAN bulk modulus, GPa": 311, "supercell": "128 sites, at least 12.68 Å from their images", "formation energy, eV per atom": {"r²SCAN": -0.69, "PBEsol": -0.63, "RPBE": -0.61, "optB86b-vdW": -0.65, "r²SCAN in VASP": -0.69}, "r²SCAN mean Bader charges, e": {"Nb": 1.85, "C": -1.85}, "r²SCAN chemical potentials, in eV from the pure elements'": {"Nb-rich (where C vacancies cost nothing)": {"Nb": -1.32, "C": -0.06}, "C-rich": {"Nb": -1.38, "C": 0.0}}}, "values": {"migration barrier, eV": {"r²SCAN": 4.28, "PBEsol": 3.39, "RPBE": 3.49, "optB86b-vdW": 3.66}, "vacancy's formation energy, eV": {"against pure Nb": {"r²SCAN": 4.43, "PBEsol": 4.94, "RPBE": 4.22, "optB86b-vdW": 4.68, "r²SCAN in VASP": 4.44}, "Nb-rich (where C vacancies cost nothing)": {"r²SCAN": 3.11, "optB86b-vdW": 3.5, "r²SCAN in VASP": 3.11}, "C-rich": {"r²SCAN": 3.04, "optB86b-vdW": 3.38, "r²SCAN in VASP": 3.05}}, "activation energy with equilibrium vacancies, eV": {"Nb-rich (where C vacancies cost nothing)": {"r²SCAN": 7.43, "optB86b-vdW": 7.15}, "C-rich": {"r²SCAN": 7.36, "optB86b-vdW": 7.03}}, "binding energy of the lowest pair, eV": {"r²SCAN": -0.04, "PBEsol": 0.03, "RPBE": -0.02, "optB86b-vdW": 0.01}, "activation energy at a fixed concentration of vacancies, eV": {"r²SCAN": 4.32, "PBEsol": 3.36, "RPBE": 3.51, "optB86b-vdW": 3.65}, "r²SCAN binding energy of a pair 5.49 Å apart, eV": -0.08, "the path's highest hop that moves the guest": {"in which": "the guest moves 0.97 Å and an atom of C moves 0.83 Å", "its top over the lowest pair, eV": {"r²SCAN": 2.29, "PBEsol": 1.99, "RPBE": 1.87, "optB86b-vdW": 2.11}}, "directions": "That barrier is for travel in all three dimensions.", "agreement": "r²SCAN, PBEsol, RPBE and optB86b-vdW put the migration barrier from 3.39 to 4.28 eV, a spread of 21% of r²SCAN's value."}, "rates": {"about": "Each is log₁₀ of a rate in s⁻¹, as ν exp(−E/kT) with that functional's energy. ν is 3.7 THz, the frequency in a sine-shaped well of the limiting hop's r²SCAN height, length and mass. That leaves out the entropy and the number of equivalent hops, which can add two or more decades, and an error of 0.1 eV is 0.75 decades at 400 °C.", "one pair's passages over the highest saddle": {"100 °C": {"r²SCAN": -45.2, "PBEsol": -33.2, "RPBE": -34.6, "optB86b-vdW": -36.9}, "400 °C": {"r²SCAN": -19.5, "PBEsol": -12.8, "RPBE": -13.6, "optB86b-vdW": -14.9}, "800 °C": {"r²SCAN": -7.5, "PBEsol": -3.3, "RPBE": -3.8, "optB86b-vdW": -4.6}}}, "the lowest form, in r²SCAN": {"form": "The guest is on a site of Nb, 0.03 Å from its centre. Empty site: Nb (4.5 Å from the guest).", "guest's nearest atoms' distances, Å": {"C": [2.2, 2.2, 2.23, 2.24, 2.25, 2.25]}, "guest's Bader charge, e": 1.17, "guest's Bader volume, Å³": 8.9, "guest's moment, μB": 3.25, "relaxation volume, Å³": -5.4, "guest's moment in the other methods, μB": {"PBEsol": 1.73, "RPBE": 2.55, "optB86b-vdW": 1.99}, "atoms around the guest (x y z from it, Å)": "C -2.20 -0.01 -0.01; C 2.20 -0.01 -0.01; C 0.03 -0.01 2.23; C 0.03 2.24 -0.01; C 0.02 -0.01 -2.25; C 0.03 -2.25 -0.01; Nb -2.20 2.20 0.00; Nb -2.20 0.00 2.20; Nb -2.20 -2.22 -0.01; Nb -2.20 -0.01 -2.22; Nb 0.02 2.21 2.22; Nb 0.03 -2.23 2.21; Nb 0.03 2.21 -2.24; Nb 2.30 -0.01 2.15; Nb 2.30 2.15 -0.01; Nb 0.03 -2.23 -2.23; Nb 2.30 -0.02 -2.18; Nb 2.30 -2.18 -0.02"}, "the highest saddle, in r²SCAN": {"on a hop in which": "an atom of Nb moves 3.29 Å", "guest's nearest atoms' distances, Å": {"C": [1.93, 1.95, 1.97, 1.98, 2.26]}, "guest's Bader charge, e": 0.74, "guest's Bader volume, Å³": 9.0, "guest's moment, μB": 1.88, "relaxation volume, Å³": -1.4, "guest's moment in the other methods, μB": {"PBEsol": 0.0, "RPBE": 0.0, "optB86b-vdW": 0.0}, "atoms around the guest (x y z from it, Å)": "C -1.85 0.32 0.42; C 1.35 1.02 0.97; C 0.41 0.28 -1.91; C 0.40 -1.91 0.36; C 0.51 2.15 0.50; C 2.53 0.38 0.38; Nb -1.83 -1.89 0.42; Nb -1.87 0.31 -1.91; Nb 0.42 -1.97 -1.90; Nb -0.24 1.39 2.42; Nb 0.42 2.52 -1.90; Nb -1.91 2.53 0.37; C -1.84 -1.95 -1.89; Nb 0.37 -2.01 2.59; Nb 2.64 -1.99 0.37; Nb 2.70 0.30 -1.95"}, "path": {"about": "Energies here are r²SCAN's with the quicker settings, over form A, which is the lowest with the final ones. These hops can be repeated without end, and each round advances the guest by 1.58 Å along [1 0 1] on average.", "forms": {"A": {"energy, eV": 0.0, "form": "The guest is on a site of Nb, 0.03 Å from its centre. Empty site: Nb (4.5 Å from the guest)."}, "B": {"energy, eV": 0.23, "form": "The guest is on a site of Nb, 0.28 Å from its centre. Empty site: Nb (2.9 Å from the guest)."}, "C": {"energy, eV": 1.17, "form": "The guest is on a site of Nb, 0.37 Å from its centre. Empty or shared sites: C (2.5 Å from the guest), Nb (3.5 Å from the guest). An atom of C (2.1 Å from the guest) lies off the sites, 1.33 Å from an atom of C."}, "D": {"energy, eV": 1.37, "form": "The guest is on a site of Nb, 0.64 Å from its centre. Empty or shared sites: C (2.7 Å from the guest), Nb (3.2 Å from the guest). An atom of C (1.9 Å from the guest) lies off the sites, 1.49 Å from an atom of C."}, "E": {"energy, eV": 1.9, "form": "The guest lies off the sites, 1.31 Å from the nearest. Empty or shared sites: C (1.3 Å from the guest), Nb (1.6 Å from the guest), Nb (1.6 Å from the guest). An atom of C (2.0 Å from the guest) lies off the sites, 1.43 Å from an atom of C."}, "F": {"energy, eV": 2.17, "form": "The guest lies off the sites, 0.72 Å from the nearest. Empty or shared sites: Nb (0.7 Å from the guest), C (1.7 Å from the guest), Nb (2.5 Å from the guest). An atom of C (1.9 Å from the guest) lies off the sites, 1.34 Å from an atom of C."}, "G": {"energy, eV": 0.78, "form": "The guest is on a site of Nb, 0.25 Å from its centre. Empty or shared sites: C (2.5 Å from the guest), Nb (3.4 Å from the guest). An atom of C (2.8 Å from the guest) lies off the sites, 1.34 Å from an atom of C."}}, "hops": [{"from": "B", "to": "C", "in which": "an atom of C moves 1.78 Å", "top, eV": 2.79}, {"from": "C", "to": "D", "in which": "an atom of Nb moves 3.29 Å", "top, eV": 4.04}, {"from": "D", "to": "E", "in which": "the guest moves 1.8 Å", "top, eV": 1.99}, {"from": "E", "to": "F", "in which": "an atom of C moves 1.18 Å", "top, eV": 2.48}, {"from": "F", "to": "G", "in which": "the guest moves 0.97 Å and an atom of C moves 0.83 Å", "top, eV": 2.19}, {"from": "G", "to": "C", "in which": "an atom of C moves 1.5 Å", "top, eV": 1.42}, {"from": "C", "to": "B", "in which": "an atom of C moves 1.78 Å", "top, eV": 2.79}]}, "notes_on_the_results": {"doubts": ["In PBEsol and RPBE, unlike r²SCAN, this ideal crystal would gain by forming vacancies or its elements at any chemical potentials, so they have no values at the limits. In PBEsol that may come only from a slight distortion of the perfect supercell.", "The search stopped with hops still untried that might give a lower path."]}, "run_times": ["r²SCAN relaxation of the perfect supercell, in our DFT code (128 atoms): 99 s on 16 vCPUs (AMD EPYC).", "r²SCAN single points at the full cutoff, on the fine mesh with a search for lower electronic states, and on the coarse mesh, in our DFT code, 2 runs (127 to 128 atoms): 698 to 961 s each on 16 vCPUs (AMD EPYC, Intel Xeon).", "single points in PBEsol, RPBE, optB86b-vdW, in our DFT code, 2 runs (127 to 128 atoms): 147 to 209 s each on 8 vCPUs (AMD EPYC, Intel Xeon).", "relaxations of a reference crystal or molecule in each functional, in our DFT code, 8 runs (1 to 8 atoms): 5 to 32 s each on 8 vCPUs (AMD EPYC, Intel Xeon).", "a search for forms and paths with the learned potential PET-OMat-S 1.0, which only proposes structures (127 atoms): 1,960 s on 8 vCPUs (Intel Xeon).", "a stretch of the search for the lowest path, which is many r²SCAN relaxations and elastic bands, in our DFT code (127 atoms): 1,276 s on one H100.", "r²SCAN single points at the full cutoff, on the fine mesh with a search for lower electronic states, and on the coarse mesh, in our DFT code, 5 runs (127 to 128 atoms): 28 to 54 s each on one H100.", "single points in PBEsol, RPBE, optB86b-vdW, in our DFT code, 2 runs (127 to 128 atoms): 26 to 93 s each on one H100.", "a search for single sites' forms with the learned potential PET-OMat-S 1.0, which only proposes structures, 2 runs (127 to 128 atoms): 103 to 439 s each on 4 vCPUs (AMD EPYC).", "r²SCAN relaxations of one site, in our DFT code, 2 runs (127 to 128 atoms): 732 to 807 s each on 8 vCPUs (AMD EPYC, AMD EPYC 9755)."]}